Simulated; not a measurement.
{"material": "amorphous SiO₂/largely crystalline HfO₂ with an oxide layer of 50% Hg and 50% Ta", "family": "dipole layers between amorphous silica and largely crystalline hafnia", "design": {"dopant": "Hg", "codopant": "Ta", "share": 50}, "added_cations_1e14_per_cm2": {"Hg": 3.63, "Ta": 3.63}, "method": "Learned potentials made this structure. NEP89 quenched the two films, and PET-MAD relaxed them, and then, with every mass set to 25 u, melted the middle of the stack at 5000 K, held it at 3200 K for 4.5 ps, cooled it to 1400 K in 9 ps and then to 100 K, and relaxed it. r²SCAN at 500 eV (PAW, Γ point, dipole correction) then relaxed it for up to 12 steps, towards 0.12 eV/Å. Atoms tagged 0 stayed where the potentials put them, and those tagged 2 moved as one body. The undoped stacks' and crystalline oxides' values were calculated beforehand in the DFT code, with the same PAW files. A threshold shift is the vacuum step of a blank, which is the same stack with a layer of HfO₂, less this stack's.", "check_against_measurements": "This method missed its check: for six elements, differences between mean shifts were 0.32 V off, where 0.25 was allowed and predicting no change gives 0.44. That supports a large change's direction, and not its size. The other quantities are unchecked. No measured shift was compared for Hg.", "limits": "There is no silicon channel, gate metal or fixed charge, and the layer was put at the interface by hand. The potentials have no explicit long-range electrostatics. PET-MAD's energies favour large dipoles more than r²SCAN's do, so it probably exaggerates differences between layers. The slab's free faces can set its gap. The melt's height is fixed by an assumed volume for each oxide, which the added thickness mostly repeats.", "note": "This is one small glass. Its step scatters from glass to glass by 0.6 to 1.2 V, depending on the layer, so only the mean of many is a prediction. A state's shares are as the DFT code divides it among the atoms, and another division would give other shares.", "zero_of_the_shifts": "The blank only adds HfO₂ to HfO₂, which should shift nothing, yet its vacuum step lies 0.26 ± 0.05 V from that of the stack with no layer, for an unknown cause. So the zero of these shifts is unsure by about that much, and those from the blank were mostly more negative than the measured ones.", "left_out_of_the_mean_because": "the gap was under 0.2 eV", "r2SCAN": {"vacuum_step_hafnia_less_silica_eV": -0.478, "slab_gap_eV": 0.04, "highest_filled_state_shares": {"O": 0.93, "Si": 0.0, "Hf": 0.04, "Hg": 0.02, "Ta": 0.0}, "lowest_empty_state_shares": {"O": 0.53, "Si": 0.0, "Hf": 0.02, "Hg": 0.44, "Ta": 0.01}, "threshold_shift_V": -1.212, "largest_force_left_eV_per_angstrom": 0.499, "dopants": {"Hg": {"effective_coordination_number": 2.6, "oxygen_bond_angstrom": 2.154, "share_of_its_oxygens_on_Si": 0.08, "share_of_its_oxygens_on_Hf": 0.83}, "Ta": {"effective_coordination_number": 5.59, "oxygen_bond_angstrom": 1.979, "share_of_its_oxygens_on_Si": 0.45, "share_of_its_oxygens_on_Hf": 0.5}}, "Si_O_Si_bridges": 42, "oxygens_on_one_Si": 12, "O_O_bonds": 0}, "structure_from_the_learned_potentials": {"cell_angstrom": [10.5, 10.5, 29.0], "elements": "O O O O O O O O O Si O O Si Si O Si Si Si O O O O O O O Si O O O O O Si O O O O O O O O O O Si Si Si O Si O O O Si O O O Si Si O O Si Si Si O Si O Si Si O O Si O Si Si O Hf O O O O O O O Hf Hf O O O Hf Hf O Hf O O O Hf Hf O Hf O O O Hf O O O O O O Hf O O O O Hf O O Hf O Hf Hf O O O O Hf O Hf O O O O O Hf O Hf Hf O Hf Hf O Hf O Hf O O O O O Hg O Ta Ta Hg Hg O O O O O O O O O Hg Ta Ta O", "tags": "1001000100101011101011011101100011011110001100100000001011101111101100002221211212211121211222111111121212112122211111221221121112222212212221221111111111111111111111", "positions_angstrom": [[3.377, 10.254, 9.554], [7.977, 2.748, 6.742], [0.426, 9.484, 7.324], [1.333, 8.441, 14.021], [2.584, 2.646, 5.614], [4.185, 0.449, 6.075], [9.515, 9.741, 5.137], [1.651, 5.685, 9.773], [2.039, 4.202, 7.641], [7.746, 1.691, 7.937], [0.028, 9.81, 12.204], [6.371, 1.012, 7.48], [2.225, 0.874, 9.377], [0.568, 9.525, 5.698], [5.656, 4.416, 12.953], [5.276, 4.975, 9.555], [1.616, 6.214, 11.319], [9.56, 9.828, 8.112], [6.06, 0.256, 10.124], [1.297, 8.131, 5.2], [8.554, 5.941, 10.086], [0.716, 0.511, 9.91], [8.597, 4.931, 5.5], [0.075, 6.771, 11.523], [7.546, 2.25, 9.429], [2.577, 1.761, 12.086], [0.085, 3.268, 6.112], [5.206, 7.255, 12.934], [5.436, 6.119, 10.672], [8.351, 9.051, 7.356], [9.152, 0.88, 7.942], [5.559, 10.349, 6.733], [4.01, 2.354, 12.6], [9.736, 4.399, 12.145], [2.138, 6.81, 7.376], [2.625, 2.013, 10.458], [9.513, 9.272, 9.639], [6.539, 2.142, 11.9], [2.491, 0.134, 12.446], [9.245, 4.48, 8.084], [2.243, 1.184, 7.767], [7.773, 6.522, 7.451], [9.195, 5.832, 11.594], [2.459, 4.593, 16.305], [9.147, 3.828, 6.576], [1.614, 5.299, 5.318], [5.266, 3.178, 11.976], [8.038, 7.598, 5.115], [1.598, 0.23, 5.365], [6.657, 4.666, 8.711], [1.607, 3.85, 6.122], [4.051, 5.562, 8.634], [10.165, 6.702, 6.48], [6.602, 9.758, 5.594], [7.185, 1.292, 10.686], [1.216, 6.734, 6.041], [0.275, 1.744, 16.747], [4.98, 8.568, 10.603], [4.915, 9.744, 9.54], [2.69, 1.112, 6.197], [4.582, 7.265, 11.44], [1.291, 2.476, 12.735], [9.985, 10.343, 10.782], [1.857, 5.069, 12.424], [1.258, 9.912, 13.279], [8.066, 5.465, 8.632], [4.939, 3.649, 10.443], [8.617, 0.659, 11.148], [8.619, 6.443, 6.079], [5.19, 9.317, 7.965], [2.451, 5.576, 8.389], [8.099, 9.102, 5.744], [5.54, 3.957, 22.068], [4.071, 7.458, 23.455], [2.775, 2.211, 23.83], [4.095, 6.203, 18.765], [5.217, 9.207, 23.881], [7.149, 4.815, 15.224], [9.54, 3.572, 14.944], [8.07, 3.959, 21.878], [7.928, 6.181, 12.582], [6.657, 5.707, 22.359], [1.406, 2.21, 22.355], [3.42, 1.346, 16.448], [1.452, 4.402, 17.594], [6.68, 7.075, 17.867], [1.408, 9.209, 22.353], [9.048, 5.533, 15.678], [10.469, 2.207, 23.882], [2.977, 0.448, 19.8], [7.116, 5.68, 20.181], [2.776, 9.212, 23.828], [2.774, 5.714, 23.829], [4.071, 0.457, 23.458], [7.865, 3.928, 19.45], [8.625, 0.473, 15.125], [8.642, 2.141, 16.045], [6.162, 0.732, 18.087], [9.683, 7.316, 19.431], [1.433, 9.173, 20.267], [7.661, 7.6, 19.489], [2.821, 7.459, 21.871], [1.534, 2.075, 20.239], [5.216, 5.707, 23.881], [4.02, 2.077, 19.168], [8.025, 5.71, 23.834], [7.047, 2.25, 20.251], [5.121, 2.276, 17.418], [0.29, 3.96, 22.069], [9.77, 0.482, 19.498], [0.292, 7.46, 22.068], [10.469, 9.209, 23.881], [9.322, 7.459, 23.461], [6.8, 9.247, 20.276], [9.951, 3.916, 19.533], [5.415, 5.704, 17.329], [0.139, 5.823, 14.417], [10.498, 9.153, 18.667], [4.069, 3.957, 23.459], [8.071, 0.459, 21.876], [8.54, 2.216, 18.083], [8.027, 2.211, 23.836], [8.072, 7.458, 21.876], [0.128, 2.108, 18.769], [1.579, 5.819, 20.173], [6.658, 2.209, 22.361], [1.607, 0.312, 18.311], [5.232, 6.474, 15.397], [2.489, 6.228, 15.969], [2.82, 0.46, 21.872], [5.543, 0.459, 22.069], [9.323, 0.458, 23.459], [0.292, 0.459, 22.065], [1.406, 5.711, 22.355], [2.876, 7.568, 19.676], [5.217, 2.208, 23.885], [6.659, 9.209, 22.358], [7.627, 0.42, 19.394], [5.545, 7.458, 22.068], [9.321, 3.958, 23.462], [8.026, 9.212, 23.834], [0.157, 5.73, 18.572], [2.818, 3.959, 21.874], [10.468, 5.709, 23.883], [0.3, 9.356, 16.625], [2.707, 9.153, 16.152], [1.105, 0.427, 14.539], [3.151, 4.08, 19.624], [8.461, 9.238, 18.354], [1.776, 0.445, 16.321], [0.602, 4.133, 13.563], [8.371, 9.024, 15.129], [5.82, 0.442, 14.992], [2.939, 7.185, 11.435], [3.96, 4.129, 16.751], [7.907, 7.113, 14.972], [10.313, 6.817, 16.707], [3.934, 9.246, 19.524], [6.553, 2.248, 15.846], [1.548, 7.606, 18.154], [1.907, 3.824, 15.014], [6.189, 3.961, 18.108], [4.874, 8.588, 15.052], [1.349, 7.752, 15.874], [6.463, 5.91, 13.856], [8.846, 5.018, 17.653]]}, "structure_after_r2SCAN": {"cell_angstrom": [10.5, 10.5, 29.0], "elements": "O O O O O O O O O Si O O Si Si O Si Si Si O O O O O O O Si O O O O O Si O O O O O O O O O O Si Si Si O Si O O O Si O O O Si Si O O Si Si Si O Si O Si Si O O Si O Si Si O Hf O O O O O O O Hf Hf O O O Hf Hf O Hf O O O Hf Hf O Hf O O O Hf O O O O O O Hf O O O O Hf O O Hf O Hf Hf O O O O Hf O Hf O O O O O Hf O Hf Hf O Hf Hf O Hf O Hf O O O O O Hg O Ta Ta Hg Hg O O O O O O O O O Hg Ta Ta O", "tags": "1001000100101011101011011101100011011110001100100000001011101111101100002221211212211121211222111111121212112122211111221221121112222212212221221111111111111111111111", "positions_angstrom": [[3.382, 10.25, 9.548], [7.977, 2.748, 6.742], [0.426, 9.484, 7.324], [1.591, 8.375, 13.714], [2.584, 2.646, 5.614], [4.185, 0.449, 6.075], [9.515, 9.741, 5.137], [1.669, 5.713, 9.774], [2.039, 4.202, 7.641], [7.746, 1.691, 7.937], [0.069, 9.792, 12.118], [6.371, 1.012, 7.48], [2.236, 0.875, 9.345], [0.568, 9.525, 5.698], [5.674, 4.464, 12.917], [5.279, 4.983, 9.542], [1.677, 6.317, 11.279], [9.56, 9.828, 8.112], [6.041, 0.343, 10.12], [1.297, 8.131, 5.2], [8.597, 6.015, 10.042], [0.73, 0.55, 9.896], [8.597, 4.931, 5.5], [0.144, 6.879, 11.485], [7.566, 2.29, 9.418], [2.659, 1.766, 11.948], [0.085, 3.268, 6.112], [5.322, 7.432, 12.851], [5.456, 6.128, 10.674], [8.351, 9.051, 7.356], [9.152, 0.88, 7.942], [5.559, 10.349, 6.733], [4.06, 2.342, 12.553], [9.91, 4.49, 12.03], [2.138, 6.81, 7.376], [2.686, 2.068, 10.347], [9.52, 9.276, 9.632], [6.596, 2.186, 11.906], [2.588, 0.127, 12.212], [9.245, 4.48, 8.084], [2.243, 1.184, 7.767], [7.773, 6.522, 7.451], [9.291, 5.902, 11.514], [2.723, 4.567, 16.039], [9.147, 3.828, 6.576], [1.614, 5.299, 5.318], [5.312, 3.206, 11.96], [8.038, 7.598, 5.115], [1.598, 0.23, 5.365], [6.657, 4.666, 8.711], [1.607, 3.85, 6.122], [4.051, 5.562, 8.634], [10.165, 6.702, 6.48], [6.602, 9.758, 5.594], [7.208, 1.336, 10.67], [1.216, 6.734, 6.041], [0.56, 1.782, 16.404], [5.096, 8.616, 10.543], [4.933, 9.806, 9.509], [2.69, 1.112, 6.197], [4.636, 7.337, 11.347], [1.348, 2.49, 12.571], [9.994, 10.37, 10.737], [1.998, 5.174, 12.369], [1.385, 9.856, 13.06], [8.066, 5.465, 8.632], [4.958, 3.664, 10.439], [8.628, 0.678, 11.127], [8.619, 6.443, 6.079], [5.19, 9.317, 7.965], [2.451, 5.576, 8.389], [8.099, 9.102, 5.744], [5.797, 3.873, 21.704], [4.328, 7.373, 23.091], [3.032, 2.126, 23.466], [4.36, 6.052, 18.498], [5.474, 9.123, 23.516], [7.27, 4.795, 15.17], [9.731, 3.688, 14.694], [8.327, 3.874, 21.514], [8.039, 6.175, 12.532], [6.914, 5.623, 21.994], [1.663, 2.126, 21.991], [3.712, 1.236, 16.002], [1.697, 4.41, 17.294], [6.959, 6.961, 17.544], [1.664, 9.125, 21.989], [9.18, 5.606, 15.547], [10.725, 2.123, 23.518], [3.21, 0.314, 19.461], [7.346, 5.582, 19.834], [3.033, 9.128, 23.463], [3.031, 5.629, 23.465], [4.327, 0.373, 23.094], [8.111, 3.827, 19.16], [8.883, 0.475, 14.911], [8.794, 2.169, 15.736], [6.454, 0.623, 17.66], [9.954, 7.239, 19.162], [1.688, 9.094, 19.881], [7.933, 7.502, 19.167], [3.077, 7.375, 21.506], [1.797, 1.985, 19.869], [5.472, 5.622, 23.516], [4.267, 1.928, 18.799], [8.282, 5.626, 23.47], [7.279, 2.129, 19.88], [5.374, 2.168, 17.12], [0.547, 3.875, 21.704], [10.014, 0.361, 19.11], [0.548, 7.375, 21.703], [10.726, 9.125, 23.516], [9.578, 7.374, 23.096], [7.059, 9.161, 19.899], [10.202, 3.8, 19.233], [5.696, 5.605, 17.038], [0.424, 5.991, 14.425], [10.741, 9.005, 18.298], [4.326, 3.872, 23.094], [8.328, 0.374, 21.512], [8.782, 2.143, 17.724], [8.284, 2.126, 23.471], [8.329, 7.373, 21.512], [0.374, 2.015, 18.456], [1.818, 5.758, 19.854], [6.915, 2.125, 21.996], [1.857, 0.245, 17.937], [5.368, 6.482, 15.19], [2.773, 6.19, 15.669], [3.077, 0.375, 21.508], [5.799, 0.375, 21.704], [9.58, 0.373, 23.095], [0.549, 0.374, 21.7], [1.663, 5.626, 21.99], [3.122, 7.477, 19.327], [5.474, 2.124, 23.521], [6.915, 9.124, 21.994], [7.888, 0.308, 19.029], [5.801, 7.374, 21.703], [9.577, 3.874, 23.098], [8.283, 9.127, 23.469], [0.416, 5.607, 18.385], [3.075, 3.875, 21.51], [10.725, 5.625, 23.519], [0.666, 9.293, 16.234], [2.962, 9.074, 15.775], [1.261, 0.408, 14.268], [3.608, 4.009, 19.346], [8.72, 9.117, 17.954], [1.973, 0.479, 16.011], [0.774, 4.117, 13.406], [8.432, 9.075, 15.042], [5.721, 0.397, 14.58], [3.005, 7.296, 11.368], [4.211, 4.055, 16.432], [8.008, 7.158, 14.859], [10.34, 6.95, 16.578], [4.18, 9.136, 19.145], [6.694, 2.119, 15.387], [1.806, 7.488, 17.77], [2.127, 3.803, 14.757], [6.455, 3.816, 17.764], [4.308, 8.443, 14.381], [1.386, 7.486, 15.531], [6.582, 5.9, 13.825], [9.057, 4.935, 17.41]]}, "run_times": ["melt and quench of 2 cells with the learned potential PET-MAD, 64 runs (166 atoms): 2,967 to 5,848 s each on 4 vCPUs (AMD EPYC, Intel Xeon).", "r²SCAN relaxation, 120 runs (166 atoms): 178 to 1,209 s each on 16 vCPUs (AMD EPYC, Intel Xeon).", "HSE06 single point, 3 runs (166 atoms): 631 to 930 s each on 16 vCPUs (AMD EPYC, Intel Xeon)."]}